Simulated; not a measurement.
{"formula": "Ca3MgO4", "space_group": "P4/mmm", "property": "electric field gradients and quadrupole couplings", "method": {"name": "r²SCAN", "program": "dft", "known_error": "In our tests on 74 crystals, 83 quadrupole couplings of various elements lay typically 10% from the measured ones, and within 25% four times in five, though small ones can be far off."}, "notes": ["The gradients are for atoms at rest. Vzz is the tensor's principal value of largest size. A coupling is the size of eQVzz/h, for the isotope's tabulated quadrupole moment Q (Stone, IAEA, INDC(NDS)-0833, 2021). A site's number counts its element's sites in the structure's order.", "The remaining notes are on the crystal's structure and ground state.", "The gap in r²SCAN is typically 20 to 30% too narrow, by our tests."], "structure": {"cell": {"a": 3.323, "c": 9.293}, "sites": [["Ca", "1a", 0, 0, 0], ["Ca", "2h", 0.5, 0.5, 0.2602], ["Mg", "1b", 0, 0, 0.5], ["O", "1c", 0.5, 0.5, 0], ["O", "1d", 0.5, 0.5, 0.5], ["O", "2g", 0, 0, 0.2668]], "relaxed_in": "r²SCAN", "starting_structure": "a calculated one from the Alexandria database"}, "values": {"sites": {"Ca1": {"Vzz_1e21_V_per_m2": 2.8, "asymmetry": 0.0, "isotope": "43Ca", "quadrupole_coupling_size_MHz": 2.76, "highest_NQR_line_MHz": 0.591}, "Ca2": {"Vzz_1e21_V_per_m2": -0.71, "asymmetry": 0.0, "isotope": "43Ca", "quadrupole_coupling_size_MHz": 0.704, "highest_NQR_line_MHz": 0.151}, "Mg": {"Vzz_1e21_V_per_m2": -1.67, "asymmetry": 0.0, "Vzz_axis": "along c (towards a neighbouring O)", "isotope": "25Mg", "quadrupole_coupling_size_MHz": 8.03, "highest_NQR_line_MHz": 2.41}, "O1": {"Vzz_1e21_V_per_m2": 0.4, "asymmetry": 0.0, "isotope": "17O", "quadrupole_coupling_size_MHz": 0.246, "highest_NQR_line_MHz": 0.074}, "O2": {"Vzz_1e21_V_per_m2": -5.9, "asymmetry": 0.0, "isotope": "17O", "quadrupole_coupling_size_MHz": 3.65, "highest_NQR_line_MHz": 1.1}, "O3": {"Vzz_1e21_V_per_m2": 2.8, "asymmetry": 0.0, "isotope": "17O", "quadrupole_coupling_size_MHz": 1.73, "highest_NQR_line_MHz": 0.52}}}, "ground_state": {"method": "r²SCAN", "program": "dft", "energy_above_hull_meV_per_atom": 90, "magnetic_order": "none"}, "run_times": {"this_property": ["r²SCAN single point with electric field gradients (8 atoms, 384 k-points): 7 s on 4 vCPUs (AMD EPYC)."]}}